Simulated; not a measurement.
{"material": "amorphous Hf₄₆Al₂₆La₁₅Zr₁₃ oxynitride with 34% N", "nominal_atomic_percent": {"Al": 10.26, "Hf": 18.15, "La": 5.92, "N": 20.58, "O": 39.96, "Zr": 5.13}, "how_its_cells_were_made": "The learned potential PET-MAD-S 1.6 cooled 6 melts of about 100 atoms (starting temperature 4300 to 4500 K) at 94 to 98 K/ps, with its pressure corrected to DFT's, to 45% of their starting temperature, and then to 300 K in a few ps. VASP, in r²SCAN+rVV10 without spin, then relaxed each glass's atoms and volume at 0 K. Springs kept the hot anions from pairing. So fast a quench leaves more disorder than a real glass has, and the composition may really crystallise or unmix.", "cell": "Number 4 of 6. One cell's values scatter about the glass's.", "atoms_in_the_cell": {"Al": 10, "Hf": 19, "La": 6, "N": 22, "O": 41, "Zr": 6}, "structure": {"method": "A learned potential's quench, last relaxed in r²SCAN+rVV10 by our DFT code.", "cubic_cell_side_angstrom": 11.071, "positions_angstrom": {"Al": [[1.5, 5.86, 7.51], [9.66, 1.19, 9.67], [2.26, 1.82, 0.96], [7.08, 2.36, 8.68], [6.9, 10.37, 8.28], [1.75, 4.73, 2.77], [3.4, 9.77, 1.08], [2.82, 2.88, 4.62], [3.38, 5.7, 9.88], [9.42, 8.45, 3.39]], "Hf": [[5.08, 1.41, 3.03], [9.77, 9.69, 8.2], [7.34, 5.91, 2.25], [0.95, 7.68, 2.55], [3.56, 7.0, 4.7], [1.28, 0.76, 6.28], [7.05, 5.03, 10.33], [4.21, 6.44, 1.39], [8.31, 2.47, 2.01], [5.66, 8.04, 10.0], [4.56, 1.46, 6.89], [8.84, 7.91, 0.06], [3.23, 10.23, 4.37], [7.23, 0.37, 0.02], [9.7, 6.46, 8.19], [1.47, 7.83, 10.35], [2.28, 2.99, 8.35], [4.54, 2.85, 10.67], [5.05, 4.86, 7.65]], "La": [[6.4, 9.24, 2.34], [10.2, 5.18, 4.61], [6.98, 7.79, 6.13], [3.5, 9.03, 7.6], [8.67, 0.43, 5.12], [11.0, 4.82, 0.24]], "N": [[2.98, 0.6, 7.92], [8.76, 8.15, 9.1], [6.4, 2.16, 10.38], [6.62, 0.6, 1.93], [4.6, 8.39, 0.77], [2.2, 7.08, 6.29], [2.13, 1.09, 4.26], [4.74, 4.91, 10.92], [1.33, 3.86, 4.28], [2.14, 10.03, 6.05], [2.22, 8.53, 3.88], [10.67, 7.48, 4.28], [0.47, 1.79, 8.14], [9.1, 1.5, 0.35], [8.4, 9.73, 0.81], [2.3, 2.47, 10.29], [2.97, 5.0, 8.25], [10.76, 10.77, 9.99], [6.93, 6.95, 0.24], [2.88, 6.15, 2.89], [11.06, 4.78, 7.14], [7.63, 4.26, 1.14]], "O": [[9.62, 0.85, 3.02], [5.89, 6.37, 8.77], [4.87, 0.54, 5.04], [6.99, 2.3, 3.69], [2.25, 6.04, 0.14], [1.49, 3.34, 1.67], [10.64, 10.51, 6.37], [6.13, 10.06, 9.99], [4.67, 8.68, 5.04], [8.34, 0.03, 9.14], [8.74, 7.28, 2.23], [7.7, 5.31, 4.13], [3.58, 7.47, 9.54], [0.87, 0.91, 1.62], [4.17, 10.55, 2.52], [5.12, 5.93, 5.91], [9.07, 5.45, 9.92], [4.39, 2.87, 8.58], [8.08, 9.92, 6.95], [0.31, 5.7, 2.31], [8.05, 9.2, 4.19], [1.89, 8.8, 1.03], [10.83, 7.39, 0.32], [9.87, 3.45, 2.81], [3.98, 2.13, 1.46], [10.7, 1.89, 5.4], [1.75, 9.34, 9.1], [6.8, 4.09, 8.48], [10.65, 9.33, 2.48], [0.68, 6.43, 9.05], [4.47, 3.17, 3.99], [2.83, 2.62, 6.36], [8.53, 6.22, 6.64], [10.68, 8.05, 7.32], [5.83, 8.95, 7.87], [6.37, 0.96, 7.71], [5.49, 3.26, 6.43], [2.91, 0.09, 0.13], [5.58, 6.67, 2.86], [8.89, 2.48, 8.68], [8.34, 3.04, 5.92]], "Zr": [[10.23, 10.85, 1.12], [0.77, 8.52, 5.66], [6.72, 3.77, 4.98], [10.15, 2.98, 7.12], [1.68, 0.32, 9.56], [0.37, 2.09, 3.32]]}}, "density": {"method": "The volume that VASP's r²SCAN+rVV10 gave after the learned potential's quench.", "known_error": "It was 4% from the measured density (root mean square) in 45 oxide glasses and dense films.", "g_per_cm3": 7.35}, "thermal_conductivity": {"method": "Calculated by the harmonic theory of Allen and Feldman, in r²SCAN+rVV10 without spin, by our plane-wave PAW DFT code. That relaxed the cell's atoms again at its volume, to 0.003 eV/Å, and found its force constants by perturbation theory, at 500 eV and Γ. They were interpolated to 4×4×4 wavevectors, with the long-ranged forces of the Born charges. A mode's diffusivity sums its couplings to the others by the heat flux, and we gave that sum's delta function a Gaussian's standard deviation of 1.1 meV, which is four spacings of the lower half of the modes. The modes have Bose–Einstein statistics, and the structure is frozen at every temperature. Anharmonicity, the long free paths of sound waves, any electrons' heat and a film's interfaces are left out.", "known_error": "It usually reads low, and it failed its check on films. For about 55 bulk oxide glasses at room temperature, it gave a median 0.8 of the measured value, and 0.65 to 1.1 for eight in ten. About a quarter of those were measured as diffusivities, which we multiplied by our own heat capacities. For 19 oxide and nitride films the median was 0.8 too, but that range was 0.5 to 1.6, and it predicted the changes between one laboratory's films no better than assuming none. In–Zn and In–Ga–Zn oxides read 0.45 to 0.75, and no oxide of Hf or Zr could be checked. Other temperatures are nearly unchecked, and the cold values can be much lower still, as Si₃N₄'s was at 100 K.", "at_300_k_w_per_m_k": 0.758, "along_x_y_and_z_at_300_k_w_per_m_k": [0.737, 0.751, 0.787], "by_temperature_w_per_m_k": {"100 K": 0.371, "150 K": 0.511, "200 K": 0.62, "250 K": 0.7, "300 K": 0.758, "400 K": 0.832, "500 K": 0.875, "600 K": 0.9}}, "dielectric_response": {"method": "Perturbation theory in r²SCAN+rVV10 by our DFT code, on a shifted 2×2×2 mesh, with the ions' part from the harmonic modes at Γ. One soft mode can dominate that part in a cell.", "known_error": "These weren't themselves checked against measurements. In 356 oxide cells both constants were a median 2% above those of a method in VASP, whose static constant erred by about 25% against measured oxides. That one was 1.6 to 1.8 times too high for five of nine films with much La or Zr, and only 0.4 to 0.6 of the four highest measured constants, those of Nb₂O₅, SrTa₂O₆, LaLuO₃ and a bismuth borate.", "electronic_dielectric_constant": 5.07, "static_dielectric_constant": 25.1, "mean_born_charges_e": {"Al": 2.85, "Hf": 4.65, "La": 4.27, "N": -3.05, "O": -2.55, "Zr": 4.88}}, "run_times": ["r²SCAN+rVV10 relaxation, perturbation theory with a field and Allen–Feldman sums in our DFT code (104 atoms): 894 s on 16 vCPUs (AMD EPYC)."]}